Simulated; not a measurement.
{"material": "Al0.75Sc0.25N with B on 8.33% of the cation sites, as a (0001) film at +1% biaxial strain", "series": ["Wurtzites with 4 B on cation sites, in a cell of 48 formula units, as a film at +1% strain: the host changes", "Al0.75Sc0.25N with 4 B on cation sites, in a cell of 48 formula units, as a film: the strain changes", "Al0.75Sc0.25N with 4 X on cation sites, in a cell of 48 formula units, as a film at +1% strain: the element X changes", "Al0.75Sc0.25N with n B on cation sites, in a cell of 48 formula units, as a film at +1% strain: the number n changes"], "method": "Plane-wave PAW DFT in our DFT code, with static nuclei, in a neutral periodic cell of 48 formula units, Al32Sc12B4N48. Structures were searched with the learned potential PET-MAD, which also proposed the steps, and relaxed on r²SCAN+rVV10's forces at the k-point (¼, ¼, ¼). Values in r²SCAN, PBEsol and LDA are each relaxed again in that functional, on its own lattice, and HSE06's are single points on the r²SCAN+rVV10 structures. Energies, gaps and charges are taken on four k-points that include Γ, after a search for lower electronic states, which also tries spin in the main method, and in the others if the gap is narrow. A gap is between the last filled and the first empty level there, a defect's included. The smooth cutoff is centred at 570 eV, or 510 eV in HSE06. The film is a bulk cell with no surfaces, whose plane is held at this strain from the same composition's stress-free wurtzite phase (positive is tensile). Its height is free. The cations are in one fixed quasi-random arrangement. Coordinations are Hoppe's effective ones, with their weighted bond lengths. The layered structure is the wurtzite's own cell, relaxed with each column's mean buckling held at zero, so it needn't be a minimum. Two cells' levels are lined up by the mean electrostatic potential at their N atoms. There is no vibrational, surface or interface energy.", "known_errors": ["The checks against measurements give mean differences, for r²SCAN+rVV10 unless another method is named. Our marks were set beforehand. A value's is in brackets, and changes between compositions or stresses have to be within 50% of their size, with 80% going the right way.", "The lattice constant a, against AlScN and GaScN films: 0.8% off on 13 values (mark 1%); the changes are 31% off; 9 of 9 go the right way. This met our marks.", "The ratio c/a, against AlScN, AlBN, GaScN and ZnMgO films: 0.9% off on 20 values (mark 1.5%); the changes are 33% off; 12 of 12 go the right way. This met our marks.", "The HSE06 gap, against AlScN, AlBN, AlYN and ZnMgO films: 12% off on 13 values (mark 10%); the changes are 39% off; 7 of 8 go the right way. This missed our marks.", "The dopant's share past which rock salt is lower than wurtzite, against where it first appears in films: 33% off on 4 values (mark 25%). This missed our marks. It's 49% against 35 to 40% in AlScN, 37% against 58% in ZnMgO, and 19% against 30% in AlCrN.", "Other dopants weren't checked, nor the effects of vacancies or strain.", "VASP's r²SCAN+rVV10 differs by 1% on 7 energies (of 339 meV per formula unit on average).", "In undoped crystals, on 33 energies (of 350 meV per formula unit on average), the differences from the RPA are 3% for r²SCAN+rVV10, 5% for r²SCAN, 9% for PBEsol, 6% for LDA and 4% for HSE06.", "A doped cell's stress-free phases are searched twice, the second time harder. So a lower form may remain.", "Another quasi-random arrangement of the dopants changed 36 energies between phases by 5% on average, and 27 meV per formula unit at most."], "energy_over_the_wurtzite_phase_meV_per_formula_unit": {"layered hexagonal (held flat)": {"r²SCAN+rVV10": 172.3, "r²SCAN": 182.2, "PBEsol": 138.8, "LDA": 133.2, "HSE06": 173.9, "methods_agree_on_the_sign": "yes"}}, "lowest_of_these": {"r²SCAN+rVV10": "wurtzite", "r²SCAN": "wurtzite", "PBEsol": "wurtzite", "LDA": "wurtzite", "HSE06": "wurtzite"}, "changes": {"from": "Al0.75Sc0.25N with B on 8.33% of the cation sites, as a (0001) film at 0% biaxial strain", "the layered hexagonal (held flat) phase's energy over the wurtzite phase's, in meV per formula unit": {"r²SCAN+rVV10": -34.8, "r²SCAN": -33.6, "PBEsol": -34.7, "LDA": -36.4, "HSE06": -33.6, "methods_agree_on_the_sign": "yes"}, "the wurtzite phase's gap, in eV": {"r²SCAN+rVV10": -0.11, "r²SCAN": -0.1, "PBEsol": -0.11, "LDA": -0.12, "HSE06": -0.1, "methods_agree_on_the_sign": "yes"}, "the wurtzite phase's last filled and first empty levels, in eV": {"HSE06": [0.03, -0.07]}}, "phases": {"wurtzite": {"search": "PET-MAD relaxed 17 starts, of which 17 kept this phase, and r²SCAN+rVV10 refined 1.", "r²SCAN+rVV10": {"a_A": 3.238, "c_A": 4.905, "c_over_a": 1.515, "mean_u": 0.3899, "least_and_most_buckling_of_a_column_A": [0.28, 0.87], "volume_per_cation_site_A3": 22.27, "by_element": {"Al": {"coordination": 3.9, "bond_A": 1.904, "bader_charge_e": 2.49}, "B": {"coordination": 2.9, "bond_A": 1.509, "bader_charge_e": 2.25}, "Sc": {"coordination": 4.0, "bond_A": 2.083, "bader_charge_e": 1.89}, "N": {"coordination": 3.2, "bond_A": 1.839, "bader_charge_e": -2.32}}, "mean_stress_in_the_plane_GPa": 3.1}, "r²SCAN": {"a_A": 3.242, "c_A": 4.919}, "PBEsol": {"a_A": 3.243, "c_A": 4.894}, "LDA": {"a_A": 3.218, "c_A": 4.844}, "gap_eV": {"r²SCAN+rVV10": 2.44, "r²SCAN": 2.47, "PBEsol": 2.07, "LDA": 2.03, "HSE06": 3.28}}, "layered hexagonal (held flat)": {"r²SCAN+rVV10": {"a_A": 3.238, "c_A": 4.502, "c_over_a": 1.39, "mean_u": 0.5, "least_and_most_buckling_of_a_column_A": [0.0, 0.0], "volume_per_cation_site_A3": 20.44, "by_element": {"Al": {"coordination": 3.7, "bond_A": 1.889, "bader_charge_e": 2.51}, "B": {"coordination": 2.9, "bond_A": 1.523, "bader_charge_e": 2.26}, "Sc": {"coordination": 4.4, "bond_A": 2.077, "bader_charge_e": 1.87}, "N": {"coordination": 3.3, "bond_A": 1.838, "bader_charge_e": -2.33}}, "mean_stress_in_the_plane_GPa": -9.4}, "r²SCAN": {"a_A": 3.242, "c_A": 4.52}, "PBEsol": {"a_A": 3.243, "c_A": 4.478}, "LDA": {"a_A": 3.218, "c_A": 4.427}, "gap_eV": {"r²SCAN+rVV10": 2.07, "r²SCAN": 2.12, "PBEsol": 1.64, "LDA": 1.57, "HSE06": 2.9}, "last_filled_and_first_empty_levels'_shifts_from_the_wurtzite_phase_eV": {"HSE06": [0.28, -0.09]}}}, "r²SCAN+rVV10_structure_of_the_wurtzite_phase": {"cell_A": [[9.714, 0.0, 0.0], [0.0, 11.217, 0.0], [0.0, 0.0, 9.81]], "fractional_positions": {"Al": "0.9998 0.9981 0.0016; 0.1689 0.2466 0.9990; 0.0022 0.1661 0.2498; 0.1582 0.4077 0.2444; 0.9932 0.0050 0.5050; 0.1556 0.2604 0.5049; 0.0038 0.1741 0.7533; 0.0078 0.4863 0.9770; 0.1540 0.9208 0.2607; 0.9827 0.4969 0.4957; 0.1506 0.7523 0.5030; 0.9756 0.6523 0.7448; 0.1562 0.9145 0.7489; 0.3331 0.1717 0.2609; 0.5009 0.4088 0.2511; 0.5145 0.2508 0.4978; 0.3304 0.4973 0.0059; 0.4903 0.7492 0.0013; 0.5054 0.9197 0.2594; 0.5061 0.7503 0.5082; 0.5032 0.9151 0.7480; 0.8490 0.2452 0.9918; 0.6749 0.1609 0.2543; 0.6744 0.0001 0.5073; 0.8372 0.2583 0.4972; 0.6875 0.1721 0.7448; 0.8383 0.7374 0.0054; 0.8386 0.9214 0.2558; 0.6707 0.5038 0.5005; 0.8253 0.7525 0.5003; 0.6650 0.6690 0.7563; 0.8402 0.9131 0.7505", "B": "0.2043 0.3893 0.7693; 0.9943 0.7148 0.2772; 0.8865 0.3942 0.7594; 0.6123 0.5299 0.0226", "Sc": "0.1405 0.7437 0.9996; 0.3309 0.9996 0.0014; 0.5149 0.2604 0.9974; 0.3315 0.9966 0.4864; 0.3382 0.1674 0.7323; 0.5096 0.4211 0.7457; 0.3189 0.6675 0.2487; 0.3240 0.4891 0.4887; 0.3228 0.6608 0.7390; 0.6752 0.9958 0.9881; 0.8349 0.4188 0.2222; 0.6677 0.6735 0.2372", "N": "0.9989 0.0034 0.1962; 0.1696 0.2430 0.1934; 0.0005 0.1681 0.4457; 0.1397 0.4136 0.4344; 0.9984 0.0080 0.6969; 0.1585 0.2732 0.7016; 0.0095 0.1591 0.9446; 0.1834 0.4063 0.9223; 0.0159 0.4826 0.1632; 0.1297 0.7553 0.2191; 0.9894 0.6729 0.4263; 0.1453 0.9138 0.4509; 0.9590 0.4931 0.6854; 0.1371 0.7487 0.6972; 0.9777 0.6469 0.9327; 0.1549 0.9178 0.9416; 0.3303 0.0008 0.2274; 0.5055 0.2420 0.2088; 0.3313 0.1861 0.4603; 0.5157 0.4118 0.4419; 0.3297 0.9840 0.7013; 0.5246 0.2426 0.6905; 0.3352 0.1753 0.9441; 0.5106 0.4499 0.9575; 0.3309 0.4819 0.2037; 0.4889 0.7651 0.1926; 0.3276 0.6777 0.4679; 0.5186 0.9119 0.4513; 0.3010 0.4727 0.7009; 0.5078 0.7552 0.7006; 0.3281 0.6611 0.9630; 0.5002 0.9046 0.9395; 0.6702 0.9963 0.2028; 0.8363 0.2354 0.1860; 0.6769 0.1637 0.4486; 0.8248 0.4181 0.4333; 0.6754 0.0014 0.7043; 0.8492 0.2656 0.6906; 0.6874 0.1724 0.9350; 0.8718 0.3915 0.9070; 0.6441 0.5000 0.1652; 0.8639 0.7540 0.2035; 0.6649 0.6692 0.4430; 0.8344 0.9183 0.4492; 0.6498 0.5245 0.6813; 0.8258 0.7521 0.6935; 0.6574 0.6550 0.9671; 0.8500 0.8988 0.9443"}}, "run_times": ["one phase's search with PET-MAD, and its r²SCAN+rVV10 relaxations in our DFT code, 2 runs (96 atoms): 271 to 345 s each on 8 vCPUs (AMD EPYC).", "one phase's r²SCAN+rVV10 relaxations in our DFT code as a clamped film, with starts and steps from PET-MAD (96 atoms): 268 s on 8 vCPUs (Intel Xeon).", "one route's r²SCAN+rVV10 relaxations and elastic bands in our DFT code, with starts and steps from PET-MAD (96 atoms): 697 s on 8 vCPUs (Intel Xeon).", "r²SCAN+rVV10 single points in our DFT code, with a search for lower electronic states and Bader charges (96 atoms): 420 s on 8 vCPUs (AMD EPYC 9755).", "the phases, bands and saddle relaxed again in r²SCAN, in our DFT code, with steps from PET-MAD (96 atoms): 970 s on 8 vCPUs (Intel Xeon).", "r²SCAN single points in our DFT code, with a search for lower electronic states (96 atoms): 172 s on 8 vCPUs (AMD EPYC).", "the phases, bands and saddle relaxed again in PBEsol, in our DFT code, with steps from PET-MAD (96 atoms): 1,186 s on 8 vCPUs (Intel Xeon).", "PBEsol single points in our DFT code, with a search for lower electronic states (96 atoms): 64 s on 8 vCPUs (Intel Xeon).", "the phases, bands and saddle relaxed again in LDA, in our DFT code, with steps from PET-MAD (96 atoms): 961 s on 8 vCPUs (Intel Xeon).", "LDA single points in our DFT code, with a search for lower electronic states (96 atoms): 38 s on 8 vCPUs (AMD EPYC 9755).", "HSE06 single points in our DFT code, with a search for lower electronic states (96 atoms): 26 s on one H100."]}